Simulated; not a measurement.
{"material": "amorphous Hf₀.₉Si₀.₁O₂ on monolayer WSe₂", "family": "amorphous insulators on monolayer channels", "design": {"channel": "WSe2", "host": "Hf", "guest": "Si", "share": 0.1, "nitrogen": 0}, "what": "one periodic stack of amorphous Hf₀.₉Si₀.₁O₂ and monolayer WSe₂, with two interfaces", "formula": "Hf36W12H8O84Se24Si4", "method": "A stack is periodic, with one perfect trigonal prismatic sheet of 12 formula units between the two faces of a film of the insulator. The film was melted and quenched alone by the learned potential PET-MAD, with every mass set to 25 u, and four hydrogens on each face, which extra anions balance (two H₂O in an oxide). Restraints kept it within 21 Å, the anions apart, and each hydrogen on an anion near its face. That potential, with D3's dispersion, laid the sheet on the film and set the stack's height. Then r²SCAN+rVV10 relaxed its atoms for up to about eight steps at Γ, and r²SCAN at one other k-point lined up the sheet and the film's middle by the potentials at their atoms. The insulator's edges are medians over 6 cells of the glass alone, which PET-MAD quenched and r²SCAN relaxed. They are from PBE0 with 1/ε∞ of exact exchange, in one snapshot of PET-MAD's zero-point and 300 K vibrations. The sheet is cut from the 2H crystal, as r²SCAN+rVV10 relaxes that. Its edges are the free sheet's in HSE06, each moved as spin–orbit coupling moves r²SCAN's. The code is our DFT code, but for the crystal, the spin–orbit shifts and the glass's ε∞, which are VASP's.", "check_against_measurements": {"summary": "This method failed its check, against 20 barriers for holes by photoemission on MoS₂ and WS₂ of one or more layers. A change of insulator was 1.31 eV off (root mean square), where 0.5 was allowed and predicting no change gives 1.28. The values were 1.0 eV off, and the worst, one each of TiO₂ and ZnO, 2.5 eV. Three changes of channel on silica were 0.95 eV off, against 0.57. Six conduction edges by internal photoemission were from 0.4 eV too low to 1.4 eV too high. These figures are from before hydrogen was tethered to the anions in the melt. The channel's gap, which the barrier for electrons subtracts, is unchecked, as are the density, the permittivity and the bonds.", "properties": {}}, "caveats": ["The barriers rest on the dipoles of the film's faces, which the potential and the assumed amount of hydrogen set, and the standard errors leave that out. The potential feels no long-range field, and nothing keeps a film unpolarised. So a stack's barriers are for the film's middle, between faces whose own can differ by 2 eV. An insulator that is grown on a sheet may meet it quite differently, and its screening of the sheet's gap isn't included.", "A stack has a gap if r²SCAN gives it over 0.3 eV at its one k-point. The others are averaged in, and the mean is unsound if they are the majority.", "By our own rule, a cell is partly crystallised if its cations' strongest Bragg peak is over half a perfect crystal's. Glassy ones have 0.15 to 0.4 of it, and some lie between.", "The hybrid's gaps of these glasses can miss those of real films by about 2 eV either way. Silica's is 9.9 eV against a measured 8.9 (Afanas'ev and Stesmans, 2000).", "The quick quench leaves defects in some films, such as molecules of water, or silicon with under four anions."], "this_stack": {"electron_barrier_ev": 2.175, "hole_barrier_ev": 2.545, "r2scan_gap_at_one_k_point_ev": 2.256}, "mean_of_all_stacks": {"electron_barrier_ev": 1.733, "hole_barrier_ev": 2.984, "percent_with_a_gap": 100.0}, "partly_crystallised": false, "strongest_bragg_peak_of_the_cations": 0.424, "closest_pair_across_without_hydrogen": {"atoms": "Se–Hf", "angstrom": 3.09}, "hydrogens_on_no_anion": 0, "quench_ps": 14.1, "structure_from_learned_potential": {"lattice_angstrom": [[11.424, 0.0, 0.0], [-5.712, 9.894, 0.0], [0.0, 0.0, 25.196]], "sites_fractional": [["W", 0.1718, 0.6459, 0.0572], ["Se", 0.8375, 0.3125, 0.9912], ["Se", 0.8377, 0.3123, 0.1231], ["W", 0.3371, 0.9795, 0.0568], ["Se", 0.0044, 0.6449, 0.9925], ["Se", 0.0039, 0.6458, 0.123], ["W", 0.1696, 0.1446, 0.0559], ["Se", 0.8378, 0.8126, 0.9908], ["Se", 0.8364, 0.8122, 0.1227], ["W", 0.3374, 0.4795, 0.0552], ["Se", 0.0032, 0.1455, 0.9904], ["Se", 0.005, 0.1461, 0.1225], ["W", 0.5046, 0.813, 0.0561], ["Se", 0.1697, 0.4798, 0.9903], ["Se", 0.1722, 0.4786, 0.1223], ["W", 0.505, 0.313, 0.0557], ["Se", 0.1702, 0.9776, 0.9905], ["Se", 0.171, 0.9806, 0.1228], ["W", 0.6704, 0.6455, 0.0562], ["Se", 0.337, 0.3102, 0.9892], ["Se", 0.3373, 0.3127, 0.1211], ["W", 0.838, 0.9793, 0.0565], ["Se", 0.5051, 0.6475, 0.99], ["Se", 0.503, 0.645, 0.1217], ["W", 0.6718, 0.1463, 0.0569], ["Se", 0.3371, 0.8126, 0.9908], ["Se", 0.3386, 0.8134, 0.1224], ["W", 0.8362, 0.4782, 0.0572], ["Se", 0.5055, 0.1445, 0.9912], ["Se", 0.5042, 0.1477, 0.122], ["W", 0.004, 0.8133, 0.0573], ["Se", 0.6724, 0.4795, 0.9901], ["Se", 0.6691, 0.4788, 0.1224], ["W", 0.0043, 0.3124, 0.0567], ["Se", 0.6717, 0.9802, 0.9906], ["Se", 0.6717, 0.9792, 0.1222], ["O", 0.4291, 0.2694, 0.4252], ["O", 0.3114, 0.7396, 0.5143], ["O", 0.8443, 0.0986, 0.6031], ["O", 0.5219, 0.5292, 0.4466], ["Hf", 0.9127, 0.8172, 0.7328], ["O", 0.311, 0.8573, 0.7009], ["O", 0.2495, 0.5885, 0.7553], ["O", 0.3926, 0.5239, 0.581], ["Hf", 0.0764, 0.3963, 0.4814], ["Hf", 0.3808, 0.7164, 0.7059], ["Hf", 0.2185, 0.3632, 0.5966], ["O", 0.0842, 0.7141, 0.4644], ["Hf", 0.6981, 0.9148, 0.6307], ["Hf", 0.0407, 0.53, 0.6211], ["O", 0.7965, 0.8267, 0.6649], ["O", 0.1855, 0.5456, 0.4294], ["O", 0.5344, 0.6934, 0.5148], ["O", 0.602, 0.0109, 0.6548], ["O", 0.967, 0.9855, 0.4782], ["O", 0.3953, 0.4745, 0.8724], ["O", 0.7632, 0.8662, 0.557], ["O", 0.0128, 0.9397, 0.5948], ["O", 0.6601, 0.2281, 0.6939], ["O", 0.1569, 0.1634, 0.8515], ["O", 0.5224, 0.1123, 0.3202], ["Hf", 0.2105, 0.216, 0.3311], ["Hf", 0.5515, 0.5224, 0.5317], ["O", 0.1484, 0.1653, 0.4157], ["O", 0.9758, 0.7658, 0.3023], ["O", 0.3855, 0.1424, 0.7178], ["O", 0.0953, 0.9004, 0.7002], ["Hf", 0.9541, 0.0397, 0.5531], ["Si", 0.1915, 0.8652, 0.6657], ["O", 0.0169, 0.8773, 0.3935], ["O", 0.9382, 0.9744, 0.7728], ["O", 0.6712, 0.5465, 0.8493], ["Hf", 0.3928, 0.7027, 0.5735], ["O", 0.9456, 0.2069, 0.458], ["Hf", 0.9374, 0.0579, 0.4039], ["O", 0.541, 0.0213, 0.4264], ["Hf", 0.8261, 0.7251, 0.3601], ["Hf", 0.8927, 0.5718, 0.4914], ["O", 0.2456, 0.2399, 0.2557], ["O", 0.6554, 0.2834, 0.4098], ["Hf", 0.7805, 0.4256, 0.7003], ["Hf", 0.2765, 0.2338, 0.4753], ["Hf", 0.5009, 0.0569, 0.7171], ["O", 0.6954, 0.9364, 0.4655], ["Hf", 0.0841, 0.8951, 0.4708], ["O", 0.9246, 0.4701, 0.87], ["O", 0.7916, 0.0745, 0.8261], ["O", 0.5637, 0.7413, 0.8357], ["O", 0.4406, 0.7366, 0.4097], ["O", 0.5322, 0.1964, 0.5943], ["Hf", 0.7527, 0.1978, 0.4505], ["O", 0.1248, 0.2213, 0.5422], ["O", 0.7875, 0.4093, 0.7807], ["O", 0.9777, 0.7568, 0.8831], ["Hf", 0.3483, 0.1496, 0.5879], ["O", 0.1134, 0.4605, 0.5567], ["O", 0.2211, 0.7472, 0.3587], ["O", 0.0821, 0.731, 0.6319], ["Hf", 0.6985, 0.1854, 0.6044], ["O", 0.9543, 0.7116, 0.7827], ["O", 0.9944, 0.502, 0.701], ["O", 0.0129, 0.1095, 0.3317], ["O", 0.1716, 0.2768, 0.7486], ["O", 0.2727, 0.943, 0.4231], ["O", 0.9051, 0.4075, 0.4671], ["Hf", 0.9008, 0.7322, 0.6005], ["O", 0.6557, 0.5552, 0.347], ["Si", 0.4522, 0.9823, 0.2825], ["O", 0.5797, 0.4187, 0.6926], ["O", 0.5513, 0.094, 0.7944], ["O", 0.5648, 0.8942, 0.5639], ["O", 0.9253, 0.7588, 0.5182], ["O", 0.7801, 0.097, 0.3837], ["O", 0.265, 0.6503, 0.6362], ["O", 0.4097, 0.3248, 0.539], ["Hf", 0.2694, 0.7549, 0.4375], ["O", 0.6842, 0.474, 0.4965], ["Hf", 0.6037, 0.9247, 0.8207], ["O", 0.669, 0.2294, 0.8788], ["O", 0.2951, 0.2622, 0.639], ["O", 0.8296, 0.6096, 0.4179], ["Hf", 0.011, 0.1533, 0.8034], ["O", 0.2644, 0.4059, 0.4751], ["Hf", 0.6277, 0.6137, 0.6769], ["O", 0.5352, 0.0107, 0.2273], ["Hf", 0.5464, 0.5755, 0.8049], ["O", 0.2918, 0.9143, 0.2754], ["O", 0.5282, 0.73, 0.6496], ["O", 0.28, 0.9748, 0.6212], ["Hf", 0.4544, 0.1198, 0.3923], ["O", 0.2835, 0.0889, 0.3448], ["O", 0.4056, 0.1397, 0.8717], ["O", 0.5026, 0.9619, 0.8772], ["Hf", 0.6286, 0.4487, 0.4145], ["O", 0.2385, 0.0604, 0.5146], ["O", 0.765, 0.8581, 0.3752], ["Hf", 0.3447, 0.273, 0.8638], ["O", 0.8412, 0.3681, 0.6273], ["Hf", 0.1724, 0.8817, 0.3413], ["O", 0.9243, 0.5702, 0.5693], ["O", 0.9899, 0.267, 0.8711], ["O", 0.1069, 0.3791, 0.6519], ["O", 0.3065, 0.411, 0.3547], ["O", 0.8273, 0.6219, 0.6748], ["O", 0.7013, 0.6798, 0.7519], ["Hf", 0.106, 0.414, 0.729], ["O", 0.7155, 0.1774, 0.5258], ["Hf", 0.8363, 0.2914, 0.8351], ["O", 0.5244, 0.8789, 0.7467], ["Si", 0.5254, 0.1088, 0.8585], ["O", 0.4803, 0.8684, 0.318], ["O", 0.6799, 0.6082, 0.5933], ["Hf", 0.3768, 0.3085, 0.7179], ["O", 0.4476, 0.539, 0.7231], ["Hf", 0.3609, 0.5328, 0.4136], ["Hf", 0.6146, 0.9119, 0.389], ["Si", 0.6424, 0.8526, 0.5186], ["O", 0.9475, 0.2837, 0.77], ["Hf", 0.8479, 0.5688, 0.8325], ["O", 0.4301, 0.3517, 0.796], ["H", 0.2892, 0.2606, 0.2218], ["H", 0.9672, 0.7204, 0.2692], ["H", 0.4848, 0.9449, 0.2002], ["H", 0.3895, 0.7954, 0.3291], ["H", 0.0418, 0.8202, 0.8578], ["H", 0.0652, 0.3468, 0.8857], ["H", 0.0261, 0.7519, 0.9138], ["H", 0.4122, 0.5347, 0.9019]]}, "structure_after_r2scan": {"lattice_angstrom": [[11.424, 0.0, 0.0], [-5.712, 9.894, 0.0], [0.0, 0.0, 25.196]], "sites_fractional": [["W", 0.1873, 0.6251, 0.0546], ["Se", 0.8523, 0.2916, 0.9875], ["Se", 0.8526, 0.2914, 0.1203], ["W", 0.3519, 0.9588, 0.0539], ["Se", 0.0204, 0.6246, 0.9894], ["Se", 0.0189, 0.6249, 0.1203], ["W", 0.1845, 0.1238, 0.0527], ["Se", 0.8528, 0.7923, 0.9874], ["Se", 0.8518, 0.7916, 0.1201], ["W", 0.3522, 0.4596, 0.0526], ["Se", 0.0175, 0.1245, 0.9868], ["Se", 0.0198, 0.1251, 0.1198], ["W", 0.5198, 0.793, 0.0536], ["Se", 0.1845, 0.4593, 0.987], ["Se", 0.1868, 0.4574, 0.1201], ["W", 0.5207, 0.2931, 0.0522], ["Se", 0.1855, 0.9572, 0.987], ["Se", 0.1859, 0.96, 0.1203], ["W", 0.6863, 0.6247, 0.0533], ["Se", 0.3518, 0.2918, 0.986], ["Se", 0.3528, 0.2921, 0.118], ["W", 0.8523, 0.9585, 0.0537], ["Se", 0.5211, 0.6279, 0.9872], ["Se", 0.5189, 0.6247, 0.1193], ["W", 0.6863, 0.1254, 0.0537], ["Se", 0.352, 0.7918, 0.9876], ["Se", 0.3537, 0.793, 0.1204], ["W", 0.8515, 0.4572, 0.0539], ["Se", 0.5191, 0.1236, 0.988], ["Se", 0.5195, 0.1282, 0.1192], ["W", 0.0195, 0.7929, 0.0542], ["Se", 0.6884, 0.4597, 0.9862], ["Se", 0.6848, 0.4578, 0.1197], ["W", 0.0192, 0.2917, 0.0536], ["Se", 0.6863, 0.9592, 0.987], ["Se", 0.6865, 0.959, 0.12], ["O", 0.4253, 0.2767, 0.4249], ["O", 0.3072, 0.7472, 0.5163], ["O", 0.84, 0.1071, 0.6038], ["O", 0.5121, 0.5319, 0.4486], ["Hf", 0.9064, 0.821, 0.7342], ["O", 0.3071, 0.8622, 0.702], ["O", 0.2402, 0.5924, 0.757], ["O", 0.3865, 0.5299, 0.5815], ["Hf", 0.0716, 0.407, 0.4823], ["Hf", 0.3772, 0.7161, 0.7083], ["Hf", 0.2124, 0.3693, 0.5976], ["O", 0.0815, 0.7259, 0.4652], ["Hf", 0.6956, 0.9237, 0.6324], ["Hf", 0.0355, 0.5363, 0.6221], ["O", 0.7923, 0.8333, 0.6662], ["O", 0.1824, 0.5576, 0.4316], ["O", 0.5309, 0.7016, 0.5164], ["O", 0.5985, 0.0187, 0.656], ["O", 0.9573, 0.99, 0.4794], ["O", 0.3849, 0.4772, 0.8715], ["O", 0.7582, 0.874, 0.5586], ["O", 0.0087, 0.9488, 0.5965], ["O", 0.6507, 0.2346, 0.694], ["O", 0.1549, 0.1683, 0.8505], ["O", 0.5185, 0.1128, 0.3204], ["Hf", 0.207, 0.2234, 0.3337], ["Hf", 0.5471, 0.5301, 0.5332], ["O", 0.1442, 0.1588, 0.4182], ["O", 0.9705, 0.7684, 0.3027], ["O", 0.379, 0.1463, 0.7196], ["O", 0.0888, 0.9034, 0.7014], ["Hf", 0.9494, 0.0471, 0.5543], ["Si", 0.1878, 0.871, 0.6674], ["O", 0.0111, 0.8843, 0.393], ["O", 0.9317, 0.9794, 0.773], ["O", 0.6668, 0.5537, 0.8508], ["Hf", 0.3898, 0.7107, 0.5756], ["O", 0.9452, 0.2181, 0.4572], ["Hf", 0.9314, 0.0635, 0.405], ["O", 0.5342, 0.0272, 0.427], ["Hf", 0.8213, 0.7321, 0.3603], ["Hf", 0.8898, 0.5832, 0.4924], ["O", 0.2431, 0.247, 0.2582], ["O", 0.651, 0.2917, 0.4096], ["Hf", 0.7741, 0.4313, 0.7008], ["Hf", 0.2755, 0.2433, 0.4757], ["Hf", 0.4955, 0.06, 0.718], ["O", 0.69, 0.9437, 0.4666], ["Hf", 0.0805, 0.907, 0.4702], ["O", 0.92, 0.4735, 0.8707], ["O", 0.7876, 0.0788, 0.8273], ["O", 0.559, 0.7463, 0.8375], ["O", 0.4373, 0.7455, 0.4119], ["O", 0.5254, 0.1995, 0.5933], ["Hf", 0.7514, 0.2094, 0.4506], ["O", 0.121, 0.2271, 0.5435], ["O", 0.7823, 0.4146, 0.7814], ["O", 0.9958, 0.7519, 0.8837], ["Hf", 0.3416, 0.1549, 0.5883], ["O", 0.1081, 0.4669, 0.5578], ["O", 0.2183, 0.7565, 0.3606], ["O", 0.0796, 0.7375, 0.6328], ["Hf", 0.6932, 0.1922, 0.6049], ["O", 0.9466, 0.7153, 0.7841], ["O", 0.9867, 0.5061, 0.7016], ["O", 0.0101, 0.124, 0.3339], ["O", 0.167, 0.2833, 0.7487], ["O", 0.2684, 0.9536, 0.4238], ["O", 0.9012, 0.4181, 0.4671], ["Hf", 0.8979, 0.7404, 0.6016], ["O", 0.6507, 0.5624, 0.3486], ["Si", 0.4482, 0.9824, 0.2825], ["O", 0.5695, 0.4255, 0.6925], ["O", 0.5491, 0.1001, 0.7949], ["O", 0.5608, 0.9041, 0.5651], ["O", 0.923, 0.769, 0.5196], ["O", 0.7747, 0.1045, 0.3851], ["O", 0.261, 0.6538, 0.6382], ["O", 0.4058, 0.3324, 0.5401], ["Hf", 0.2678, 0.7676, 0.4396], ["O", 0.6809, 0.4841, 0.4974], ["Hf", 0.5997, 0.9291, 0.8217], ["O", 0.6658, 0.2334, 0.8798], ["O", 0.2898, 0.2685, 0.6396], ["O", 0.8252, 0.6209, 0.4194], ["Hf", 0.0067, 0.1581, 0.8037], ["O", 0.2546, 0.4095, 0.4751], ["Hf", 0.6221, 0.6216, 0.6773], ["O", 0.5347, 0.0084, 0.2285], ["Hf", 0.5416, 0.5814, 0.806], ["O", 0.2881, 0.9179, 0.2757], ["O", 0.5255, 0.7385, 0.649], ["O", 0.2758, 0.9829, 0.6234], ["Hf", 0.4509, 0.127, 0.3917], ["O", 0.2805, 0.0955, 0.3444], ["O", 0.403, 0.1458, 0.8717], ["O", 0.4973, 0.9658, 0.8776], ["Hf", 0.6243, 0.4571, 0.4162], ["O", 0.2331, 0.0685, 0.5156], ["O", 0.7603, 0.8656, 0.3762], ["Hf", 0.3413, 0.2781, 0.8634], ["O", 0.8336, 0.3757, 0.6276], ["Hf", 0.1677, 0.8879, 0.3409], ["O", 0.9208, 0.5785, 0.57], ["O", 0.9885, 0.2725, 0.871], ["O", 0.1008, 0.3839, 0.653], ["O", 0.2984, 0.4173, 0.3576], ["O", 0.822, 0.6282, 0.6757], ["O", 0.6952, 0.6839, 0.7526], ["Hf", 0.0981, 0.4183, 0.73], ["O", 0.715, 0.1873, 0.5259], ["Hf", 0.8324, 0.2955, 0.8359], ["O", 0.5198, 0.8827, 0.7477], ["Si", 0.5219, 0.1135, 0.8591], ["O", 0.4736, 0.8684, 0.3188], ["O", 0.6762, 0.6165, 0.5942], ["Hf", 0.3691, 0.3097, 0.7183], ["O", 0.4427, 0.5555, 0.7237], ["Hf", 0.3546, 0.5415, 0.4155], ["Hf", 0.6098, 0.9195, 0.3898], ["Si", 0.6379, 0.8613, 0.5201], ["O", 0.9399, 0.286, 0.7702], ["Hf", 0.8421, 0.5717, 0.8337], ["O", 0.4275, 0.3602, 0.7955], ["H", 0.2867, 0.2396, 0.2271], ["H", 0.9616, 0.7191, 0.2706], ["H", 0.4983, 0.9343, 0.2038], ["H", 0.3825, 0.7983, 0.331], ["H", 0.0494, 0.8151, 0.856], ["H", 0.0654, 0.3512, 0.8858], ["H", 0.0544, 0.7299, 0.9039], ["H", 0.3947, 0.5379, 0.8998]]}, "definitions": "The barrier for holes is the channel's valence edge less the insulator's, and that for electrons is the insulator's conduction edge less the channel's. By our own rule, the glass's valence edge passes over one filled level for every 20 anions, which in oxides usually puts it 0.2 to 0.7 eV under the highest, and with nitrogen can put it further. Its conduction edge passes over up to as many empty levels that are spread over fewer than ten atoms.", "run_times": ["r²SCAN and HSE06 on the channel in our DFT code, 2 runs (3 to 12 atoms): 24 to 45 s each on 16 vCPUs (AMD EPYC, Intel Xeon).", "melt, quench and vibrations of the glass with PET-MAD, 6 runs (99 atoms): 1,576 to 2,757 s each on 4 vCPUs (AMD EPYC).", "r²SCAN relaxation of the glass in our DFT code, 6 runs (99 atoms): 158 to 299 s each on 16 vCPUs (AMD EPYC, Intel Xeon).", "levels of the glass in our DFT code, once with HSE06 and twice with dielectric-dependent PBE0, 6 runs (99 atoms): 419 to 753 s each on 16 vCPUs (AMD EPYC, Intel Xeon).", "melt and quench of the film with PET-MAD, 16 runs (132 atoms): 830 to 1,833 s each on 4 vCPUs (AMD EPYC, Intel Xeon).", "relaxation of the sheet on the film with PET-MAD and D3, 16 runs (168 atoms): 453 to 750 s each on 4 vCPUs (AMD EPYC).", "r²SCAN+rVV10 relaxation of the stack in our DFT code, 16 runs (168 atoms): 106 to 596 s each on 16 vCPUs (AMD EPYC, Intel Xeon)."]}